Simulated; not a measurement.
{"material": "amorphous Al₀.₈Ta₀.₂O₁.₇ on Ga₂AsP", "family": "amorphous insulators on silicon, germanium and other cubic channels", "design": {"channel": "Ga2AsP", "host": "Al", "guest": "Ta", "share": 0.2, "nitrogen": 0}, "what": "one periodic stack of amorphous Al₀.₈Ta₀.₂O₁.₇ and Ga₂AsP(001), with two interfaces", "formula": "Al40Ga48Ta10As20O97P20", "method": "A stack is periodic, with two abrupt interfaces on Ga₂AsP(001), and has no native oxide, interlayer, hydrogen or fixed charge. Both of the channel's faces end in Ga. The insulator has just enough extra anions to take the electrons of the faces' cut bonds. The channel is an unstrained, ordered cell of eight atoms, and not a random alloy. The insulator was melted and quenched between the faces by the learned potential PET-MAD, with every mass set to 25 u, under restraints that keep the channel whole, its back bonds free of anions, the anions apart and the film unpolarised. Then r²SCAN relaxed it for up to about eight steps at one k-point, with the channel's inner planes held, and lined up the two sides by the potentials at their atoms. The insulator's edges are medians over 6 cells of the glass alone, which PET-MAD quenched and r²SCAN relaxed. They are from PBE0 with 1/ε∞ of exact exchange, in one snapshot of PET-MAD's zero-point and 300 K vibrations. The channel's edges are HSE06's at r²SCAN's lattice, with the valence edge raised as spin–orbit coupling raises r²SCAN's. The code is our DFT code, but for the channel's lattice and spin–orbit shift and the glass's ε∞, which are VASP's.", "check_against_measurements": {"summary": "This method failed its check, against internal photoemission from one group on 12 channels and photoemission from seven groups on silicon. Between channels, a change in the insulator's conduction edge over the channel's valence edge was 0.68 eV off (root mean square), where 0.5 was allowed and predicting no change gives 0.70. A change of insulator was 0.69 eV off for electrons, against 0.64, and 0.87 for holes, against 0.92. Without silica, both were about twice as far off as predicting no change. Against internal photoemission, the conduction edges of insulators other than silica lay 0.5 eV too low on silicon, on average, and 0.5 eV too high on germanium. Barriers for holes were 0.7 eV too high on average, and Al₂O₃'s and HfO₂'s on silicon 0.9 to 2.3 eV too high. Nine of the alloy channels weren't compared, SiGe among them. The channel's gap, which the barrier for electrons subtracts, is unchecked, as are the density, the permittivity and the bonds.", "properties": {}}, "caveats": ["The potential feels no long-range field, and it sets where the ions near the interface end up, and so the interface's dipole. Melting eight pairs again in r²SCAN moved their mean barriers by up to 0.7 eV, and the standard errors leave that out.", "A stack has a gap if r²SCAN gives it over 0.3 eV at its one k-point. The others are averaged in, and the mean is unsound if they are the majority.", "By our own rule, a cell is partly crystallised if its cations' strongest Bragg peak is over half a perfect crystal's. Glassy ones have 0.15 to 0.4 of it, and some lie between.", "The hybrid's gaps of these glasses can miss those of real films by about 2 eV either way. Silica's is 9.9 eV against a measured 8.9 (Afanas'ev and Stesmans, 2000)."], "this_stack": {"electron_barrier_ev": 1.868, "hole_barrier_ev": 3.414, "r2scan_gap_at_one_k_point_ev": 1.892}, "mean_of_all_stacks": {"electron_barrier_ev": 1.848, "hole_barrier_ev": 3.433, "percent_with_a_gap": 100.0}, "partly_crystallised": false, "strongest_bragg_peak_of_the_cations": 0.288, "mean_atom_of_the_channel_faces": {"bonds_to_insulator_anions": 2.0, "bonds_to_insulator_cations": 0.25, "bonds_along_the_face": 0.0, "share_with_under_four_bonds": 0.062}, "largest_force_left_ev_angstrom": 0.247, "quench_ps": 13.8, "structure_from_learned_potential": {"lattice_angstrom": [[11.115, 0.0, 0.0], [0.0, 11.115, 0.0], [0.0, 0.0, 32.146]], "sites_fractional": [["Ga", 0.0228, 0.0093, 0.4294], ["Ga", 0.2206, 0.2475, 0.4332], ["Ga", 0.0097, 0.5238, 0.4344], ["Ga", 0.258, 0.7765, 0.4327], ["Ga", 0.5062, 0.002, 0.4244], ["Ga", 0.7091, 0.218, 0.4365], ["Ga", 0.5365, 0.5325, 0.4214], ["Ga", 0.7285, 0.738, 0.4361], ["P", 0.1168, 0.3816, 0.3901], ["As", 0.3728, 0.1408, 0.3897], ["P", 0.1307, 0.879, 0.3862], ["As", 0.3689, 0.6291, 0.3904], ["P", 0.6309, 0.3708, 0.3901], ["As", 0.8737, 0.1304, 0.3929], ["P", 0.631, 0.8725, 0.3879], ["As", 0.8765, 0.638, 0.389], ["Ga", 0.0017, 0.2507, 0.3468], ["Ga", 0.2515, 0.0077, 0.3458], ["Ga", 0.0068, 0.7538, 0.345], ["Ga", 0.2446, 0.4991, 0.3465], ["Ga", 0.5048, 0.2541, 0.3454], ["Ga", 0.7511, 0.0018, 0.347], ["Ga", 0.5056, 0.7506, 0.346], ["Ga", 0.753, 0.5048, 0.3464], ["P", 0.125, 0.125, 0.3026], ["As", 0.375, 0.375, 0.3026], ["P", 0.125, 0.625, 0.3026], ["As", 0.375, 0.875, 0.3026], ["P", 0.625, 0.125, 0.3026], ["As", 0.875, 0.375, 0.3026], ["P", 0.625, 0.625, 0.3026], ["As", 0.875, 0.875, 0.3026], ["Ga", 0.0044, 0.0, 0.2593], ["Ga", 0.2456, 0.25, 0.2593], ["Ga", 0.0044, 0.5, 0.2593], ["Ga", 0.2456, 0.75, 0.2593], ["Ga", 0.5044, 0.0, 0.2593], ["Ga", 0.7456, 0.25, 0.2593], ["Ga", 0.5044, 0.5, 0.2593], ["Ga", 0.7456, 0.75, 0.2593], ["P", 0.125, 0.375, 0.2161], ["As", 0.375, 0.125, 0.2161], ["P", 0.125, 0.875, 0.2161], ["As", 0.375, 0.625, 0.2161], ["P", 0.625, 0.375, 0.2161], ["As", 0.875, 0.125, 0.2161], ["P", 0.625, 0.875, 0.2161], ["As", 0.875, 0.625, 0.2161], ["Ga", 0.0044, 0.25, 0.1729], ["Ga", 0.2456, 0.0, 0.1729], ["Ga", 0.0044, 0.75, 0.1729], ["Ga", 0.2456, 0.5, 0.1729], ["Ga", 0.5044, 0.25, 0.1729], ["Ga", 0.7456, 0.0, 0.1729], ["Ga", 0.5044, 0.75, 0.1729], ["Ga", 0.7456, 0.5, 0.1729], ["P", 0.125, 0.125, 0.1297], ["As", 0.375, 0.375, 0.1297], ["P", 0.125, 0.625, 0.1297], ["As", 0.375, 0.875, 0.1297], ["P", 0.625, 0.125, 0.1297], ["As", 0.875, 0.375, 0.1297], ["P", 0.625, 0.625, 0.1297], ["As", 0.875, 0.875, 0.1297], ["Ga", 0.9988, 0.006, 0.0892], ["Ga", 0.2484, 0.251, 0.0858], ["Ga", 0.0046, 0.4971, 0.0863], ["Ga", 0.2497, 0.7494, 0.0896], ["Ga", 0.5124, 0.0038, 0.082], ["Ga", 0.7392, 0.2528, 0.0837], ["Ga", 0.5054, 0.4988, 0.0854], ["Ga", 0.7464, 0.7533, 0.0854], ["P", 0.1299, 0.3792, 0.0418], ["As", 0.3788, 0.1372, 0.0386], ["P", 0.1251, 0.878, 0.0535], ["As", 0.3888, 0.6423, 0.0464], ["P", 0.6149, 0.3744, 0.0371], ["As", 0.8818, 0.1305, 0.0423], ["P", 0.6467, 0.8837, 0.0372], ["As", 0.8791, 0.6258, 0.0435], ["Ga", 0.0328, 0.2293, 0.9995], ["Ga", 0.2468, 0.9894, 0.0091], ["Ga", 0.024, 0.7515, 0.0078], ["Ga", 0.2445, 0.5315, 0.0071], ["Ga", 0.4505, 0.2942, 0.9886], ["Ga", 0.8232, 0.9741, 0.9927], ["Ga", 0.517, 0.7585, 0.9973], ["Ga", 0.7314, 0.5211, 0.0025], ["O", 0.8602, 0.0018, 0.6937], ["O", 0.1556, 0.3989, 0.8292], ["O", 0.9266, 0.6052, 0.686], ["O", 0.8692, 0.0488, 0.8545], ["O", 0.2394, 0.2765, 0.4936], ["O", 0.6294, 0.6367, 0.9772], ["O", 0.0912, 0.0657, 0.8968], ["O", 0.2099, 0.6434, 0.8565], ["O", 0.9479, 0.8604, 0.6398], ["O", 0.7654, 0.0086, 0.6187], ["O", 0.354, 0.6523, 0.937], ["Al", 0.8883, 0.0374, 0.7448], ["Al", 0.7325, 0.2686, 0.733], ["O", 0.315, 0.4745, 0.6097], ["O", 0.172, 0.9751, 0.6456], ["Al", 0.1997, 0.1169, 0.505], ["O", 0.7674, 0.4189, 0.7154], ["Al", 0.3891, 0.2781, 0.8873], ["O", 0.0353, 0.4934, 0.8992], ["Ta", 0.9949, 0.692, 0.6432], ["O", 0.8709, 0.0517, 0.9409], ["O", 0.3679, 0.8447, 0.8695], ["O", 0.8602, 0.5407, 0.471], ["Al", 0.8806, 0.4533, 0.6783], ["O", 0.524, 0.2602, 0.5079], ["Al", 0.2573, 0.763, 0.954], ["O", 0.6517, 0.0075, 0.8967], ["Al", 0.913, 0.8574, 0.5127], ["Al", 0.1056, 0.1877, 0.594], ["O", 0.3174, 0.7637, 0.7823], ["O", 0.5624, 0.0253, 0.6511], ["O", 0.6495, 0.8455, 0.582], ["Al", 0.0233, 0.2405, 0.7172], ["Al", 0.8452, 0.6281, 0.5175], ["O", 0.7638, 0.9766, 0.7766], ["O", 0.3875, 0.896, 0.4452], ["O", 0.6159, 0.631, 0.4544], ["O", 0.4858, 0.2817, 0.6499], ["O", 0.1777, 0.8889, 0.9282], ["O", 0.3987, 0.934, 0.6013], ["Ta", 0.5938, 0.9746, 0.7861], ["Al", 0.8006, 0.8452, 0.6073], ["O", 0.5498, 0.1279, 0.799], ["O", 0.0678, 0.5627, 0.6068], ["O", 0.9792, 0.9517, 0.7811], ["O", 0.149, 0.734, 0.6578], ["O", 0.4999, 0.9121, 0.7447], ["Ta", 0.5372, 0.8846, 0.8942], ["O", 0.9536, 0.2807, 0.8701], ["Ta", 0.2115, 0.2702, 0.8016], ["O", 0.6656, 0.389, 0.5707], ["Al", 0.7378, 0.5321, 0.5907], ["O", 0.1442, 0.106, 0.4533], ["O", 0.6166, 0.0936, 0.4533], ["O", 0.7408, 0.2638, 0.9024], ["Al", 0.0033, 0.1387, 0.859], ["Al", 0.2191, 0.5804, 0.5872], ["O", 0.2023, 0.2379, 0.6344], ["O", 0.1845, 0.5378, 0.533], ["Ta", 0.6672, 0.253, 0.54], ["Al", 0.0092, 0.003, 0.6589], ["O", 0.7498, 0.5003, 0.8747], ["O", 0.1279, 0.6269, 0.4521], ["Al", 0.2726, 0.7638, 0.833], ["O", 0.3338, 0.8585, 0.9891], ["Al", 0.4395, 0.1524, 0.5344], ["Al", 0.3962, 0.5056, 0.9294], ["O", 0.8487, 0.4493, 0.6236], ["O", 0.4631, 0.2567, 0.9343], ["Ta", 0.2936, 0.8385, 0.6337], ["Al", 0.8621, 0.9176, 0.82], ["Al", 0.8769, 0.403, 0.497], ["O", 0.6274, 0.348, 0.768], ["O", 0.257, 0.7311, 0.5875], ["O", 0.3079, 0.4215, 0.8927], ["O", 0.636, 0.5854, 0.6287], ["O", 0.5504, 0.4834, 0.9162], ["Al", 0.7747, 0.1044, 0.8997], ["Al", 0.5188, 0.282, 0.801], ["Ta", 0.9053, 0.3949, 0.9106], ["Al", 0.8712, 0.0641, 0.5831], ["O", 0.9873, 0.7139, 0.5207], ["O", 0.5028, 0.8211, 0.5176], ["Al", 0.2362, 0.0356, 0.6974], ["Ta", 0.5887, 0.6938, 0.6677], ["O", 0.5752, 0.8791, 0.8309], ["Al", 0.6379, 0.3772, 0.8867], ["Al", 0.5562, 0.974, 0.5983], ["O", 0.3548, 0.434, 0.9775], ["Al", 0.0359, 0.9901, 0.9433], ["O", 0.0717, 0.0897, 0.7039], ["O", 0.8512, 0.6886, 0.6029], ["O", 0.9874, 0.3436, 0.6806], ["O", 0.6522, 0.1502, 0.7073], ["Al", 0.374, 0.8827, 0.5], ["Ta", 0.2629, 0.9926, 0.8852], ["Al", 0.6354, 0.7646, 0.5343], ["Ta", 0.3455, 0.3128, 0.6204], ["O", 0.7731, 0.78, 0.4954], ["Al", 0.1295, 0.987, 0.7926], ["O", 0.8816, 0.9189, 0.5607], ["O", 0.9713, 0.9411, 0.4752], ["O", 0.5383, 0.8344, 0.9473], ["O", 0.7579, 0.3022, 0.4873], ["Al", 0.143, 0.383, 0.5193], ["O", 0.5694, 0.1047, 0.5635], ["O", 0.4339, 0.7354, 0.6522], ["O", 0.8848, 0.4826, 0.546], ["O", 0.7021, 0.6218, 0.5444], ["O", 0.3113, 0.884, 0.6935], ["O", 0.9554, 0.8721, 0.974], ["O", 0.0763, 0.3363, 0.5692], ["O", 0.36, 0.1296, 0.6972], ["O", 0.6963, 0.5865, 0.7958], ["Al", 0.7345, 0.6536, 0.8421], ["Al", 0.1362, 0.6714, 0.504], ["Al", 0.6699, 0.5064, 0.7518], ["O", 0.3698, 0.3029, 0.7879], ["O", 0.3438, 0.0419, 0.5122], ["O", 0.1843, 0.9096, 0.8361], ["O", 0.6971, 0.8284, 0.6661], ["O", 0.642, 0.7125, 0.8862], ["O", 0.7904, 0.4979, 0.9485], ["O", 0.3569, 0.2404, 0.5695], ["O", 0.2398, 0.9944, 0.7553], ["O", 0.8328, 0.7761, 0.8354], ["Al", 0.7127, 0.0002, 0.6706], ["O", 0.0259, 0.3845, 0.4823], ["Al", 0.974, 0.4434, 0.5902], ["O", 0.0988, 0.132, 0.8147], ["O", 0.8162, 0.1799, 0.5538], ["Al", 0.1751, 0.5011, 0.8709], ["O", 0.9635, 0.3126, 0.9562], ["O", 0.595, 0.6038, 0.7164], ["Al", 0.6671, 0.5932, 0.9237], ["O", 0.5223, 0.3168, 0.8546], ["O", 0.1155, 0.0846, 0.9809], ["O", 0.409, 0.0137, 0.9113], ["O", 0.2432, 0.7875, 0.4935], ["Al", 0.3445, 0.8695, 0.7459], ["O", 0.1203, 0.1051, 0.5493], ["O", 0.1495, 0.6654, 0.9812], ["O", 0.2947, 0.168, 0.861], ["O", 0.8784, 0.1989, 0.7451], ["O", 0.1364, 0.2856, 0.7513], ["Al", 0.504, 0.1475, 0.68], ["O", 0.983, 0.1134, 0.6182]]}, "structure_after_r2scan": {"lattice_angstrom": [[11.115, 0.0, 0.0], [0.0, 11.115, 0.0], [0.0, 0.0, 32.146]], "sites_fractional": [["Ga", 0.0141, 0.9949, 0.4293], ["Ga", 0.21, 0.2322, 0.4379], ["Ga", 0.9988, 0.5176, 0.4307], ["Ga", 0.2471, 0.7595, 0.4339], ["Ga", 0.4938, 0.9918, 0.4266], ["Ga", 0.7017, 0.2031, 0.435], ["Ga", 0.5287, 0.5194, 0.4205], ["Ga", 0.7198, 0.7295, 0.4349], ["P", 0.1121, 0.3711, 0.3923], ["As", 0.3653, 0.1354, 0.3917], ["P", 0.1275, 0.87, 0.3864], ["As", 0.3639, 0.6214, 0.3902], ["P", 0.6274, 0.3616, 0.3894], ["As", 0.8699, 0.1218, 0.3931], ["P", 0.6233, 0.868, 0.3886], ["As", 0.8695, 0.6367, 0.388], ["Ga", 0.998, 0.2453, 0.347], ["Ga", 0.2473, 0.0029, 0.3464], ["Ga", 0.0039, 0.7506, 0.3444], ["Ga", 0.2386, 0.4921, 0.347], ["Ga", 0.4986, 0.2475, 0.3457], ["Ga", 0.7458, 0.9968, 0.3469], ["Ga", 0.5009, 0.7456, 0.346], ["Ga", 0.7478, 0.4996, 0.3462], ["P", 0.125, 0.125, 0.3026], ["As", 0.375, 0.375, 0.3026], ["P", 0.125, 0.625, 0.3026], ["As", 0.375, 0.875, 0.3026], ["P", 0.625, 0.125, 0.3026], ["As", 0.875, 0.375, 0.3026], ["P", 0.625, 0.625, 0.3026], ["As", 0.875, 0.875, 0.3026], ["Ga", 0.0044, 0.0, 0.2593], ["Ga", 0.2456, 0.25, 0.2593], ["Ga", 0.0044, 0.5, 0.2593], ["Ga", 0.2456, 0.75, 0.2593], ["Ga", 0.5044, 0.0, 0.2593], ["Ga", 0.7456, 0.25, 0.2593], ["Ga", 0.5044, 0.5, 0.2593], ["Ga", 0.7456, 0.75, 0.2593], ["P", 0.125, 0.375, 0.2161], ["As", 0.375, 0.125, 0.2161], ["P", 0.125, 0.875, 0.2161], ["As", 0.375, 0.625, 0.2161], ["P", 0.625, 0.375, 0.2161], ["As", 0.875, 0.125, 0.2161], ["P", 0.625, 0.875, 0.2161], ["As", 0.875, 0.625, 0.2161], ["Ga", 0.0044, 0.25, 0.1729], ["Ga", 0.2456, 0.0, 0.1729], ["Ga", 0.0044, 0.75, 0.1729], ["Ga", 0.2456, 0.5, 0.1729], ["Ga", 0.5044, 0.25, 0.1729], ["Ga", 0.7456, 0.0, 0.1729], ["Ga", 0.5044, 0.75, 0.1729], ["Ga", 0.7456, 0.5, 0.1729], ["P", 0.125, 0.125, 0.1297], ["As", 0.375, 0.375, 0.1297], ["P", 0.125, 0.625, 0.1297], ["As", 0.375, 0.875, 0.1297], ["P", 0.625, 0.125, 0.1297], ["As", 0.875, 0.375, 0.1297], ["P", 0.625, 0.625, 0.1297], ["As", 0.875, 0.875, 0.1297], ["Ga", 0.999, 0.0057, 0.0891], ["Ga", 0.2478, 0.2498, 0.0858], ["Ga", 0.0039, 0.4966, 0.0863], ["Ga", 0.2508, 0.748, 0.0894], ["Ga", 0.5126, 0.0028, 0.082], ["Ga", 0.739, 0.2517, 0.0833], ["Ga", 0.5062, 0.498, 0.0851], ["Ga", 0.7463, 0.7518, 0.085], ["P", 0.1267, 0.3753, 0.0419], ["As", 0.376, 0.1325, 0.0388], ["P", 0.1235, 0.8752, 0.0535], ["As", 0.3886, 0.64, 0.0454], ["P", 0.6124, 0.3705, 0.0365], ["As", 0.8793, 0.1261, 0.0416], ["P", 0.6455, 0.8816, 0.0361], ["As", 0.8764, 0.622, 0.0427], ["Ga", 0.0311, 0.2233, 0.9992], ["Ga", 0.2442, 0.985, 0.0084], ["Ga", 0.0213, 0.7486, 0.0082], ["Ga", 0.2418, 0.5267, 0.0077], ["Ga", 0.4447, 0.2877, 0.9886], ["Ga", 0.8189, 0.9698, 0.992], ["Ga", 0.5182, 0.7542, 0.9956], ["Ga", 0.7291, 0.5157, 0.0012], ["O", 0.8399, 0.9657, 0.6929], ["O", 0.1502, 0.3796, 0.8262], ["O", 0.9069, 0.573, 0.6863], ["O", 0.8627, 0.032, 0.853], ["O", 0.2346, 0.2468, 0.4986], ["O", 0.6293, 0.6321, 0.9755], ["O", 0.0855, 0.0518, 0.8953], ["O", 0.2033, 0.6252, 0.8521], ["O", 0.9266, 0.8227, 0.6385], ["O", 0.7447, 0.9589, 0.6168], ["O", 0.3455, 0.6419, 0.9363], ["Al", 0.8826, 0.0118, 0.7422], ["Al", 0.7178, 0.2428, 0.7374], ["O", 0.2876, 0.4165, 0.6166], ["O", 0.1497, 0.938, 0.6447], ["Al", 0.1878, 0.0884, 0.5072], ["O", 0.7517, 0.389, 0.7163], ["Al", 0.3745, 0.2651, 0.8874], ["O", 0.0259, 0.4775, 0.8954], ["Ta", 0.9799, 0.6555, 0.6437], ["O", 0.8648, 0.0453, 0.9397], ["O", 0.3612, 0.8265, 0.868], ["O", 0.8638, 0.5083, 0.4695], ["Al", 0.8605, 0.4216, 0.6779], ["O", 0.4948, 0.2289, 0.5149], ["Al", 0.2546, 0.7553, 0.9545], ["O", 0.6489, 0.9909, 0.8938], ["Al", 0.9065, 0.8269, 0.5101], ["Al", 0.0839, 0.1524, 0.5957], ["O", 0.3137, 0.7518, 0.7802], ["O", 0.5586, 0.9968, 0.6549], ["O", 0.6374, 0.8024, 0.5808], ["Al", 0.0106, 0.2131, 0.7152], ["Al", 0.8384, 0.5957, 0.516], ["O", 0.7576, 0.9595, 0.7758], ["O", 0.3757, 0.8821, 0.4464], ["O", 0.6121, 0.6174, 0.4524], ["O", 0.4833, 0.2541, 0.6549], ["O", 0.1746, 0.8778, 0.9271], ["O", 0.3955, 0.8907, 0.6049], ["Ta", 0.5866, 0.9743, 0.7829], ["Al", 0.7935, 0.8036, 0.6007], ["O", 0.5449, 0.1147, 0.8079], ["O", 0.0531, 0.5264, 0.6086], ["O", 0.9716, 0.9284, 0.7797], ["O", 0.1297, 0.7033, 0.6605], ["O", 0.4823, 0.9215, 0.7425], ["Ta", 0.5331, 0.8698, 0.8904], ["O", 0.9428, 0.2616, 0.8702], ["Ta", 0.2043, 0.2485, 0.7995], ["O", 0.6561, 0.358, 0.5688], ["Al", 0.7235, 0.501, 0.5889], ["O", 0.1361, 0.0862, 0.4548], ["O", 0.6081, 0.0833, 0.4548], ["O", 0.729, 0.252, 0.9012], ["Al", 0.9959, 0.1221, 0.8575], ["Al", 0.2079, 0.5313, 0.5911], ["O", 0.1654, 0.1922, 0.6403], ["O", 0.173, 0.5025, 0.5353], ["Ta", 0.6506, 0.2243, 0.5375], ["Al", 0.9877, 0.9658, 0.6576], ["O", 0.7352, 0.4892, 0.8734], ["O", 0.1235, 0.6046, 0.4528], ["Al", 0.2677, 0.748, 0.8307], ["O", 0.3301, 0.8544, 0.9884], ["Al", 0.4216, 0.1165, 0.5429], ["Al", 0.3858, 0.4949, 0.929], ["O", 0.8296, 0.4171, 0.6233], ["O", 0.447, 0.2435, 0.9346], ["Ta", 0.2795, 0.801, 0.6346], ["Al", 0.8522, 0.9004, 0.8186], ["Al", 0.8733, 0.3698, 0.4964], ["O", 0.6234, 0.3294, 0.7735], ["O", 0.2455, 0.6841, 0.5912], ["O", 0.2949, 0.4095, 0.8931], ["O", 0.6174, 0.551, 0.6265], ["O", 0.5409, 0.472, 0.9173], ["Al", 0.7679, 0.0926, 0.8976], ["Al", 0.5078, 0.2654, 0.8032], ["Ta", 0.8972, 0.3805, 0.9097], ["Al", 0.8487, 0.0278, 0.582], ["O", 0.9796, 0.684, 0.5197], ["O", 0.4929, 0.7892, 0.5156], ["Al", 0.2152, 0.0114, 0.6923], ["Ta", 0.5632, 0.6473, 0.6682], ["O", 0.5663, 0.8694, 0.8257], ["Al", 0.6253, 0.366, 0.8865], ["Al", 0.5537, 0.9387, 0.6002], ["O", 0.3496, 0.427, 0.978], ["Al", 0.0308, 0.9846, 0.9428], ["O", 0.0457, 0.0549, 0.7038], ["O", 0.8387, 0.6489, 0.6006], ["O", 0.9712, 0.3167, 0.6796], ["O", 0.6187, 0.1256, 0.7223], ["Al", 0.3645, 0.8575, 0.5007], ["Ta", 0.2556, 0.9753, 0.8831], ["Al", 0.6241, 0.7291, 0.5314], ["Ta", 0.3239, 0.2561, 0.6334], ["O", 0.7657, 0.7518, 0.4948], ["Al", 0.1204, 0.9697, 0.7903], ["O", 0.8715, 0.8853, 0.5585], ["O", 0.9588, 0.9128, 0.4721], ["O", 0.5298, 0.8255, 0.9442], ["O", 0.7427, 0.2818, 0.4871], ["Al", 0.1294, 0.3468, 0.5227], ["O", 0.5581, 0.0645, 0.5649], ["O", 0.4054, 0.6898, 0.6565], ["O", 0.8763, 0.4518, 0.5452], ["O", 0.6925, 0.5874, 0.5412], ["O", 0.3006, 0.8646, 0.6921], ["O", 0.9525, 0.8692, 0.9744], ["O", 0.0592, 0.3018, 0.5721], ["O", 0.3367, 0.1141, 0.684], ["O", 0.6897, 0.573, 0.7933], ["Al", 0.725, 0.6382, 0.8401], ["Al", 0.1318, 0.6399, 0.5058], ["Al", 0.6595, 0.4801, 0.753], ["O", 0.3628, 0.2761, 0.784], ["O", 0.3287, 0.0107, 0.5166], ["O", 0.1797, 0.8937, 0.8335], ["O", 0.6671, 0.7813, 0.671], ["O", 0.6309, 0.6995, 0.8836], ["O", 0.784, 0.4865, 0.947], ["O", 0.3386, 0.1835, 0.5825], ["O", 0.2288, 0.9841, 0.7519], ["O", 0.8253, 0.7589, 0.8349], ["Al", 0.7008, 0.9377, 0.6694], ["O", 0.018, 0.3315, 0.4855], ["Al", 0.957, 0.4096, 0.5911], ["O", 0.0886, 0.1131, 0.8129], ["O", 0.7939, 0.1416, 0.5526], ["Al", 0.1667, 0.4846, 0.8678], ["O", 0.959, 0.3046, 0.9556], ["O", 0.5708, 0.5594, 0.7167], ["Al", 0.6593, 0.5817, 0.9221], ["O", 0.5048, 0.3115, 0.8554], ["O", 0.1128, 0.0794, 0.9797], ["O", 0.4048, 0.0029, 0.9058], ["O", 0.2344, 0.7616, 0.4951], ["Al", 0.3358, 0.8602, 0.7445], ["O", 0.1024, 0.0729, 0.5503], ["O", 0.1463, 0.6604, 0.9823], ["O", 0.2829, 0.1576, 0.8585], ["O", 0.866, 0.1727, 0.7434], ["O", 0.1278, 0.2558, 0.7484], ["Al", 0.4982, 0.1183, 0.6841], ["O", 0.9575, 0.0753, 0.6178]]}, "definitions": "The barrier for holes is the channel's valence edge less the insulator's, and that for electrons is the insulator's conduction edge less the channel's. By our own rule, the glass's valence edge passes over one filled level for every 20 anions, which in oxides usually puts it 0.2 to 0.7 eV under the highest, and with nitrogen can put it further. Its conduction edge passes over up to as many empty levels that are spread over fewer than ten atoms.", "run_times": ["r²SCAN and HSE06 on the channel's crystal in our DFT code (8 atoms): 49 s on 16 vCPUs (AMD EPYC).", "melt, quench and vibrations of the glass with PET-MAD, 6 runs (119 atoms): 1,177 to 2,408 s each on 4 vCPUs (AMD EPYC, Intel Xeon).", "r²SCAN relaxation of the glass in our DFT code, 6 runs (119 atoms): 113 to 443 s each on 16 vCPUs (AMD EPYC, Intel Xeon).", "levels of the glass in our DFT code, once with HSE06 and twice with dielectric-dependent PBE0, 6 runs (119 atoms): 193 to 352 s each on 16 vCPUs (AMD EPYC, Intel Xeon).", "melt and quench of the insulator on the channel with PET-MAD, 10 runs (235 atoms): 700 to 1,373 s each on 16 vCPUs (AMD EPYC, Intel Xeon).", "r²SCAN relaxation of the stack in our DFT code, 10 runs (235 atoms): 227 to 734 s each on 16 vCPUs (Intel Xeon)."]}